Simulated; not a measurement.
{"formula": "PtAuZn4", "space_group": "C2/m", "property": "orbital make-up of the electronic states", "method": {"name": "r²SCAN, with Löwdin's projections of the states", "program": "our DFT code", "known_error": "In our tests on 61 crystals, our DFT code and VASP agreed within 0.05 eV on a centre and 1 point on a share nine times in ten, but another choice of orbitals often changes a share by 10 to 60% of itself, and typically moves a centre by 0.1 eV, or by 0.3 for an early metal's d and 0.7 for a metal's p."}, "notes": ["Our DFT code projects the states on free atoms' orbitals, made orthogonal by Löwdin's method, and our own script averages over energy, so counts and shares are approximate.", "A shell's centre is the mean energy of the middle 80% of its filled states, over all its element's atoms, and its marks are the means around their 10% and 90% points. Its count includes its share of the bonds, so a formally empty shell has one too.", "In our tests against measurement (in arXiv:1505.05245 and arXiv:2007.11150), r²SCAN put the d states of Zn and Cd 1.6 to 3.2 eV too high.", "Energies are from the Fermi level, and states are counted down to −12 eV, or −17 for Zn 3d. A shell may have gaps between its marks, so its centre is a mean and needn't be a level. Weight in a distant band can pull a mark far out, and the centre too.", "Densities of states are of both spins, and are converged to about 5%, except beside narrow peaks and in dips. Those at the Fermi level are averaged over about 0.1 eV, so beside a steep edge they take in its tail.", "These states are calculated without spin–orbit coupling, which would split Au 5d and Pt 5d."], "caution": "Some of these results are doubtful; see the notes after them.", "values": {"filled_shells": {"Pt 5d": {"electrons_per_atom": 9.5, "centre_eV": -3.35, "lower_mark_eV": -5.8, "upper_mark_eV": -2.2}, "Au 5d": {"electrons_per_atom": 9.8, "centre_eV": -5.15, "lower_mark_eV": -7.2, "upper_mark_eV": -4.0}, "Zn 3d": {"electrons_per_atom": 10.0, "centre_eV": -7.36, "lower_mark_eV": -7.8, "upper_mark_eV": -6.5}}, "states_at_the_fermi_level_per_eV_per_atom": 0.31, "mean_states_per_eV_per_atom_in_ranges_from_the_fermi_level": {"−1.5 to 0 eV": 0.28, "−0.3 to 0 eV": 0.29, "0 to 0.3 eV": 0.33, "0 to 1.5 eV": 0.32}, "shares_at_the_fermi_level_percent": {"Pt 5d": 9, "Au 5d": 3, "Zn 3d": 2, "the rest": 87}, "states_at_the_fermi_level_per_eV_per_atom_of_its_element": {"Pt 5d": 0.17, "Au 5d": 0.046, "Zn 3d": 0.007}}, "structure": {"cell": {"a": 5.657, "b": 6.372, "c": 5.85, "beta": 98.16}, "sites": [["Pt", "2a", 0, 0, 0], ["Au", "2d", 0, 0.5, 0.5], ["Zn", "8j", 0.2486, 0.2793, 0.2392]], "relaxed_in": "r²SCAN", "starting_structure": "a calculated one from the Alexandria database"}, "ground_state": {"method": "r²SCAN", "program": "our DFT code", "energy_above_hull_meV_per_atom": 83, "magnetic_order": "none"}, "notes_on_the_results": {"notes": ["Within 1.5 eV of the Fermi level the density of states, per eV and atom and averaged over about 0.1 eV, is highest (0.34) at +0.20 eV. Within 1.5 eV of the Fermi level it is lowest (0.24) at the lower end of that range.", "The rest of the states lies in shells that aren't named, such as most elements' outer s, or in no orbital, as between the atoms. At the Fermi level it is so large that the named shells are a poor description. Most metals' empty p shells aren't projected on, so their neighbours' counts and shares take in part of that weight."]}, "run_times": {"this_property": ["Our DFT code, r²SCAN single point with density of states (6 atoms, 486 k-points, 3,072-point k-mesh for the density of states): 34 s on 16 vCPUs (Intel Xeon)."]}}